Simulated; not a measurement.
{"formula": "C12H9BrN2", "space_group": "P-1", "property": "Bader charges", "method": {"name": "r²SCAN+rVV10, with Bader's analysis of the density", "program": "our DFT code", "known_error": "In our tests on over 100 crystals, our DFT code's and VASP's mean charges of an element differed by 0.01 e in the median, and by about 0.3 e at most, in perchlorates, where our DFT code's match a calculation with all the electrons."}, "notes": ["Sites are numbered by element in the order of the structure's list, and are given only where an element's atoms differ by 0.05 e or more.", "A Bader charge is not an oxidation state: in a salt it's usually smaller, and in an alloy it also counts how the atoms share the space.", "Our own script averages the atoms' charges, and gives any maximum of the density on a bond between two like atoms of a non-metal or metalloid to those atoms."], "caution": "The crystal's structure or ground state is in some doubt; see the notes after the results.", "values": {"mean_charges_e": {"C": 0.17, "H": 0.14, "N": -1.3, "Br": -0.73}, "charges_of_unlike_sites_e": {"C1": 0.49, "C2": -0.02, "C3": 0.48, "C4": 0.0, "C5": -0.03, "C6": -0.03, "C7": 0.58, "C8": 0.0, "C9": 0.6, "C10": -0.04, "C11": 0.0, "C12": -0.01, "H1": 0.1, "H2": 0.08, "H3": 0.12, "H4": 0.12, "H5": 0.5, "H6": 0.08, "H7": 0.09, "H8": 0.12, "H9": 0.08, "N1": -1.36, "N2": -1.24}, "mean_basin_volumes_Å3": {"C": 10.1, "H": 6.0, "N": 14.1, "Br": 42.4}}, "structure": {"cell": {"a": 5.605, "b": 7.591, "c": 12.115, "alpha": 74.08, "beta": 85.83, "gamma": 87.04}, "sites": [["C", "2i", 0.011, 0.2587, 0.2077], ["C", "2i", 0.0449, 0.7721, 0.9791], ["C", "2i", 0.0684, 0.2809, 0.3942], ["C", "2i", 0.0887, 0.2917, 0.0911], ["C", "2i", 0.0924, 0.7874, 0.3759], ["C", "2i", 0.13, 0.2961, 0.5844], ["C", "2i", 0.1532, 0.8093, 0.5667], ["C", "2i", 0.2096, 0.3314, 0.4712], ["C", "2i", 0.2054, 0.8373, 0.7474], ["C", "2i", 0.2306, 0.8404, 0.4489], ["C", "2i", 0.255, 0.8713, 0.9362], ["C", "2i", 0.3344, 0.9032, 0.8235], ["H", "2i", 0.0131, 0.2539, 0.9307], ["H", "2i", 0.1532, 0.8073, 0.2863], ["H", "2i", 0.2375, 0.3326, 0.6456], ["H", "2i", 0.2505, 0.3662, 0.0583], ["H", "2i", 0.2882, 0.3943, 0.2497], ["H", "2i", 0.3526, 0.9197, 0.9953], ["H", "2i", 0.3769, 0.3979, 0.4386], ["H", "2i", 0.3984, 0.9088, 0.4206], ["H", "2i", 0.4926, 0.9811, 0.7893], ["N", "2i", 0.1372, 0.3134, 0.2818], ["N", "2i", 0.2845, 0.8658, 0.6376], ["Br", "2i", 0.4575, 0.3987, 0.8152]], "relaxed_in": "r²SCAN+rVV10", "starting_structure": "a measured one from the Crystallography Open Database"}, "ground_state": {"method": "r²SCAN+rVV10", "program": "our DFT code", "energy_above_hull_meV_per_atom": 219, "magnetic_order": "none"}, "notes_on_the_results": {"notes": ["The remaining notes are on the crystal's structure and ground state.", "Its volume ends 5% smaller than in the measured structure from which it began. The calculation leaves out thermal and zero-point expansion.", "In our tests on crystals of molecules, so narrow a gap in r²SCAN+rVV10 was typically 25 to 40% narrower than HSE06's, which may itself be too narrow."]}, "run_times": {"this_property": ["Our DFT code, r²SCAN+rVV10 single point with Bader charges (48 atoms, 96 k-points): 34 s on 16 vCPUs (AMD EPYC)."]}}